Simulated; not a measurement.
{"step": "Al(C2H5)* → Al* + C2H5*", "covered_by": "Al*, 16 in the cell, or 13.8 a nm²", "face": "Al₃Sc(111)", "about": "Part of a network of reactions for the thermal atomic layer deposition of Al3Sc on itself. The slab was cut from the crystal at rev-vdW-DF2's lattice (a = 4.094 Å), and is 7.3 Å thick, with its lowest 50% of atoms held and Al and Sc outermost. In rev-vdW-DF2 it had the lowest surface energy of 9 endings of 5 low-index faces that aren't polar, each in its smallest cell, at chemical potentials midway between those of the film's equilibria with its two neighbouring solids. In rev-vdW-DF2's tests of this slab with Cl, CO and an adatom, a finer k-mesh than the energies' moved an energy of adsorption by up to 0.03 eV (2.3%), a wider cell (where the site was the same) by 0.04 eV (2.8%), and more held layers by 0.11 eV (7.6%), where the percentages are of those energies' mean size.", "method": "Plane-wave PAW DFT in our DFT code. rev-vdW-DF2 made the structures and vibrations, from starts that learned potentials proposed, and r²SCAN+rVV10, optB88-vdW and RPBE are single points on those structures. optB88-vdW is close kin to rev-vdW-DF2, so their agreement shows little. RPBE has no dispersion, so it binds large fragments too weakly, to the slab and to each other. A star marks what is adsorbed. Energies are electronic, with no zero-point energy unless they say so. PET-MAD ran with D3 dispersion. The slab is Al48Sc16, with its lowest 32 atoms held, in a cell of 1.16 nm² by 27.5 Å, with a dipole correction. Its k-mesh is 2×2 shifted for structures and 3×3 shifted for energies, which are extrapolated from a Gaussian smearing of 0.2 eV. Each energy had a search for lower electronic states. rev-vdW-DF2's also tested for a magnet, and the other methods have spin only where it found one. In a bond or a structure the slab's atoms are marked (s) and the layer's (l), and z is from the slab's highest atom under the layer alone. Atoms count as bonded within 1.22 times the sum of their covalent radii plus 0.1 Å, and hollows of different stacking aren't told apart. Wavenumbers are with the slab held still, so by the reduced mass the stretch of a bond to one of its atoms is too low, by up to about half where that atom is much the lighter. The layer is held still too, so the stretch of a heavy atom's bond to one of its light atoms can be several times too low. The layer serves as the surface. Its atoms stay near their places in the lowest arrangement found in which all touch the slab, and none of the slab's moves by over about 1.8 Å. Each energy is taken against that layer alone. Whatever the equation names is added to the whole layer. Whether such a layer would form, or last at a process's temperature, isn't tested here. Each reactant and product is at its lowest found, in a cell of its own with the whole layer.", "the_layer_alone_in_rev-vdW-DF2": {"copies_by_their_bonds": {"Al to 2 Al and 1 Sc": 12, "Al to 3 Al": 4}, "contacts_of_bonding_length_between_copies": {"Al–Al": 48}}, "search": "The learned potential PET-MAD began 18 scans and 40 guesses with the bonds half made, and refined the lowest. DFT tried 3 of its lowest paths, and a lower one may exist. Moves between sites are taken to be faster than the step.", "known_errors": ["Against 15 barriers of small molecules on Ru, Rh, Ir and NiAl, derived from measurements (three are those of functionals that match molecular beams, one of them RPBE), the mean absolute error was 0.41 eV (46% of the mean size) in rev-vdW-DF2, 0.50 (55%) in r²SCAN+rVV10, 0.35 (39%) in optB88-vdW and 0.16 (18%) in RPBE. On average rev-vdW-DF2 put the 7 from the gas 0.56 eV (77%) too low, the 5 splittings on the surface 0.29 eV (31%) too low and the 3 recombinations 0.28 eV (22%) too high. In rev-vdW-DF2, 29 differences between them of over 0.2 eV (0.87 on average) were 58% off, and 86% had the right sign. So rev-vdW-DF2 missed our pass mark (0.2 eV and 25%, with differences under 50% off and 85% right in sign). RPBE met it. Trends between faces are barely tested. No measured case had a halogen, a precursor or a large ligand, or was on Mo or a silicide.", "In all 26 whole reactions that were checked against tabulated enthalpies (of metal halides, carbonyls and RuO₄), all four methods put the way from the gaseous precursor to the film too far uphill, by a mean 1.6 to 1.9 eV a molecule (47% to 57% of the mean size). Their spread doesn't show this error, and how it's shared among the steps is unknown.", "That check is of clean faces. Among spectators only two values were checked, water's binding among O on Ru and CO's barrier to burning among O on Rh (with 0.44 of a layer, against the measured 0.5), and the mean absolute error was 0.18 eV (20% of the mean size) in rev-vdW-DF2, 0.33 (37%) in r²SCAN+rVV10, 0.18 (21%) in optB88-vdW and 0.27 (30%) in RPBE. These are too few for a pass.", "A lower arrangement may exist. A fragment that is no step's reactant has seldom had such a start.", "Of 161 random states and tops on covered faces, a search twice as long from another seed found one lower by over 0.1 eV for 29 (18%), by 1.12 eV at most, and only a higher one for 25. It found one for 1 of the 2 that had none.", "In 14 random cases with no spin in the narrower cells, VASP's r²SCAN+rVV10 gave the saddles' heights over their two ends within 0.008 eV of this program's on average (1.0% of their mean size), and 0.04 eV at worst."], "outcome": "The top is a saddle that was converged on DFT's forces, with a negative curvature along its mode. DFT relaxations from its two sides gave the structures before and after it. Those could stop at 0.05 eV/Å, so either may be a shelf and no true minimum.", "top_above_the_reactants_eV": {"covered": {"rev-vdW-DF2": 0.78, "r²SCAN+rVV10": 0.96, "optB88-vdW": 0.77, "RPBE": 0.92, "range": "0.19 eV, 22% of their mean size (0.19 eV without RPBE)"}, "clean": {"rev-vdW-DF2": 1.14, "r²SCAN+rVV10": 1.31, "optB88-vdW": 1.14, "RPBE": 1.38}}, "top_above_the_products_eV": {"covered": {"rev-vdW-DF2": 0.45, "r²SCAN+rVV10": 0.59, "optB88-vdW": 0.44, "RPBE": 0.34, "range": "0.25 eV, 55% of their mean size (0.15 eV without RPBE)"}, "clean": {"rev-vdW-DF2": 0.94, "r²SCAN+rVV10": 1.12, "optB88-vdW": 0.89, "RPBE": 0.8}}, "reaction_energy_eV": {"covered": {"rev-vdW-DF2": 0.32, "r²SCAN+rVV10": 0.37, "optB88-vdW": 0.32, "RPBE": 0.58, "range": "0.26 eV, 65% of their mean size (0.05 eV without RPBE)", "signs": "agree"}, "clean": {"rev-vdW-DF2": 0.2, "r²SCAN+rVV10": 0.19, "optB88-vdW": 0.25, "RPBE": 0.58}}, "rise_of_the_top_from_the_clean_face_eV": {"rev-vdW-DF2": -0.11, "r²SCAN+rVV10": 0.05, "optB88-vdW": -0.15, "RPBE": -0.16, "range": "0.21 eV, 179% of their mean size (0.20 eV without RPBE)", "signs": "differ"}, "rates": {"about": "By transition-state theory, at kT/h over the highest in free energy of the top and the two sides, with no tunnelling, diffusion or count of equivalent paths. Where two fragments meet, a constant is per site, and is to be multiplied by both coverages. The adsorbate's atoms vibrate harmonically on a rigid slab, with imaginary modes and those under 50 cm⁻¹ raised to that, which understates the entropy of what is loosely bound. They leave out the layer's own vibrations and the entropy of its arrangements.", "°C": [200, 300, 400], "forward": {"rev-vdW-DF2_zero_point_change_to_the_top_eV": -0.05, "rev-vdW-DF2_prefactor_over_the_top_at_300_°C_per_s": "1.5e+12", "log10_rate_constant_per_s": {"rev-vdW-DF2": [4.4, 5.8, 6.7], "r²SCAN+rVV10": [2.4, 4.1, 5.3], "optB88-vdW": [4.5, 5.8, 6.8], "RPBE": [2.8, 4.5, 5.6], "range": [2.1, 1.7, 1.5], "range_without_RPBE": [2.1, 1.7, 1.5]}}, "backward": {"rev-vdW-DF2_zero_point_change_to_the_top_eV": -0.03, "rev-vdW-DF2_prefactor_over_the_top_at_300_°C_per_s": "2.8e+12", "log10_rate_constant_per_s": {"rev-vdW-DF2": [7.9, 8.7, 9.3], "r²SCAN+rVV10": [6.4, 7.5, 8.2], "optB88-vdW": [8.0, 8.8, 9.4], "RPBE": [9.1, 9.7, 10.1], "range": [2.7, 2.2, 1.9], "range_without_RPBE": [1.6, 1.3, 1.2]}}}, "in_rev-vdW-DF2": {"apart": {"Al(C2H5)*": "Al to 3 Al", "Al*": "Al to 3 Al", "C2H5*": "C to 1 Al"}, "along_the_path": {"before": {"eV_against_the_top_on_the_structures_mesh": -0.75, "parting_Al1–C2_Å": 1.99, "bonded": "Al to 4 Al"}, "top": {"eV_against_the_top_on_the_structures_mesh": 0.0, "parting_Al1–C2_Å": 2.25, "bonded": "Al to 3 Al; C to 1 Al"}, "after": {"eV_against_the_top_on_the_structures_mesh": -0.5, "parting_Al1–C2_Å": 3.94, "bonded": "Al to 4 Al; C to 1 Al"}}, "at_the_top": {"bonds_to_the_slab_Å": {"Al1–Al(l)": [2.62, 2.62, 2.66], "C2–Al(l)": [2.23]}, "own_bonds_Å": {"Al1–C2": 2.25, "C2–H3": 1.12, "C2–H4": 1.11, "C2–C5": 1.54, "C5–H6": 1.1, "C5–H7": 1.1, "C5–H8": 1.1}, "bader_charge_e": -0.39, "bader_charges_e": {"Al1": 0.45, "C2": -0.82, "H3": -0.01, "H4": 0.0, "C5": 0.02, "H6": -0.01, "H7": -0.0, "H8": -0.02}, "work_function_eV": {"the_layer_alone": 4.29, "with_it": 4.01}, "wavenumbers_cm-1": "41 69 107 130 156 176 218 244 351 453 853 928 974 1151 1186 1362 1368 1432 1440 2805 2892 2914 2973 2979", "structure_Å": "Al1 0.00 0.00 4.47; C2 0.00 2.07 5.37; H3 0.42 3.09 5.19; H4 0.77 1.65 6.05; C5 -1.35 2.21 6.08; H6 -2.09 2.70 5.43; H7 -1.27 2.82 7.00; H8 -1.78 1.24 6.36; Al(l) -1.59 -0.13 2.39; Al(l) 0.05 2.31 3.15; Al(l) 1.58 -0.15 2.39"}}, "notes": ["The equation's Al* is a further atom on the whole layer, which is often bound more weakly than the layer's own, and its coverage isn't the layer's."], "doubts": ["Some of these results are doubtful; see the notes after them."], "notes_on_the_results": {"doubts": ["On a rigid slab the saddle has no imaginary mode, so its lowest one is left out of the rates."]}, "run_times": ["a search for a fragment's layers with the learned potential PET-MAD (84 atoms): 1,716 s on 16 vCPUs (AMD EPYC).", "anneals by molecular dynamics, and relaxations with a learned potential, and not DFT (80 atoms): 52 s on one shared H100.", "relaxations with a learned potential, and not DFT (80 atoms): 1 s on one shared H100.", "rev-vdW-DF2 relaxation of a slab in our DFT code, 4 runs (80 atoms): 39 to 54 s each on 16 vCPUs (AMD EPYC).", "rev-vdW-DF2 single point on a slab in our DFT code, with a search for lower electronic states, 4 runs (80 to 88 atoms): 17 to 336 s each on 16 vCPUs (AMD EPYC, Intel Xeon).", "a search for a fragment's poses with the learned potential PET-MAD (88 atoms): 656 s on 16 vCPUs (AMD EPYC).", "a search for a step's saddles with the learned potential PET-MAD (88 atoms): 1,158 s on 16 vCPUs (AMD EPYC).", "rev-vdW-DF2 search for a saddle and its ends in our DFT code, with the learned potential PET-MAD choosing the steps (88 atoms): 884 s on 16 vCPUs (AMD EPYC).", "r²SCAN+rVV10 single point on a slab in our DFT code, with a search for lower electronic states, 2 runs (80 to 88 atoms): 188 to 192 s each on 16 vCPUs (Intel Xeon).", "optB88-vdW single point on a slab in our DFT code, with a search for lower electronic states, 2 runs (80 to 88 atoms): 52 to 89 s each on 16 vCPUs (Intel Xeon).", "RPBE single point on a slab in our DFT code, with a search for lower electronic states, 2 runs (80 to 88 atoms): 25 to 34 s each on 16 vCPUs (AMD EPYC, Intel Xeon).", "rev-vdW-DF2 force constants of an adsorbate by finite differences in our DFT code, 2 runs (88 atoms): 434 to 780 s each on 16 vCPUs (Intel Xeon)."]}